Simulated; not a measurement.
{"material": "amorphous Hf₆₇Y₃₃ oxynitride with 28% N", "nominal_atomic_percent": {"Hf": 25.67, "N": 17.27, "O": 44.41, "Y": 12.65}, "how_its_cells_were_made": "The learned potential PET-MAD-S 1.6 cooled 6 melts of about 100 atoms (starting temperature 4200 to 4500 K) at 92 to 880 K/ps, with its pressure corrected to DFT's, to 45% of their starting temperature, and then to 300 K in a few ps. VASP, in r²SCAN+rVV10 without spin, then relaxed each glass's atoms and volume at 0 K. Springs kept the hot anions from pairing. So fast a quench leaves more disorder than a real glass has, and the composition may really crystallise or unmix.", "cell": "Number 4 of 6. One cell's values scatter about the glass's.", "atoms_in_the_cell": {"Hf": 25, "N": 17, "O": 44, "Y": 13}, "structure": {"method": "A learned potential's quench, last relaxed in r²SCAN+rVV10 by our DFT code.", "cubic_cell_side_angstrom": 11.021, "positions_angstrom": {"Hf": [[1.87, 0.4, 7.08], [6.46, 4.39, 9.21], [1.04, 2.57, 10.44], [8.49, 9.01, 4.04], [3.46, 2.85, 1.55], [4.94, 9.78, 3.8], [8.12, 1.66, 8.43], [2.1, 10.76, 10.6], [3.12, 5.47, 10.68], [5.36, 2.17, 5.99], [10.22, 7.45, 9.94], [1.8, 0.21, 2.63], [10.04, 0.79, 5.12], [8.42, 4.04, 3.87], [4.25, 8.39, 0.6], [9.45, 4.32, 10.12], [6.12, 6.87, 3.75], [3.04, 6.14, 3.0], [1.54, 5.63, 7.94], [8.66, 6.54, 1.69], [0.29, 4.69, 1.77], [6.65, 1.35, 3.16], [4.92, 5.35, 6.35], [10.21, 0.07, 9.93], [9.76, 1.32, 2.01]], "N": [[9.79, 5.34, 3.01], [7.71, 5.3, 10.71], [10.07, 2.37, 9.34], [1.24, 0.67, 8.94], [8.79, 10.72, 8.54], [2.15, 3.9, 8.94], [1.89, 4.01, 0.63], [8.46, 11.01, 3.12], [7.17, 5.39, 2.73], [1.6, 4.82, 3.46], [3.03, 1.56, 10.94], [5.29, 2.27, 2.06], [6.44, 8.75, 4.81], [0.17, 9.21, 10.28], [0.56, 0.81, 0.85], [4.66, 6.9, 10.35], [10.56, 6.16, 0.49]], "O": [[5.33, 3.63, 7.56], [2.4, 9.69, 1.43], [0.7, 1.8, 6.0], [2.51, 6.91, 1.15], [4.21, 3.76, 5.28], [4.6, 7.97, 2.67], [6.35, 1.15, 7.44], [6.25, 6.02, 7.97], [2.93, 10.2, 4.08], [8.85, 7.58, 8.38], [8.3, 4.06, 8.21], [2.51, 1.98, 3.11], [10.54, 5.41, 8.73], [9.84, 8.21, 2.66], [8.87, 0.45, 0.38], [8.61, 8.03, 0.04], [9.35, 4.65, 5.64], [10.28, 3.26, 0.77], [3.35, 6.32, 7.15], [3.45, 1.62, 6.82], [9.97, 2.43, 3.85], [8.01, 2.67, 2.23], [4.25, 6.4, 4.62], [6.91, 2.52, 9.84], [5.52, 0.43, 4.89], [4.73, 4.06, 10.34], [0.47, 10.26, 6.03], [6.0, 9.09, 0.06], [4.18, 4.9, 1.79], [1.99, 6.79, 9.5], [0.08, 0.05, 3.45], [9.23, 7.61, 5.45], [2.97, 9.7, 7.07], [5.84, 8.77, 8.07], [5.81, 10.59, 2.31], [3.5, 9.5, 10.08], [7.4, 8.01, 2.52], [8.8, 10.22, 5.71], [6.66, 5.73, 5.38], [6.87, 2.73, 4.73], [9.03, 1.83, 6.55], [1.51, 7.54, 3.65], [0.98, 4.64, 6.22], [0.67, 7.39, 6.75]], "Y": [[1.96, 8.67, 5.46], [3.88, 2.46, 8.99], [6.34, 4.01, 1.23], [8.23, 6.05, 6.87], [10.0, 8.99, 7.1], [0.71, 8.19, 1.6], [10.99, 6.06, 4.77], [10.43, 3.36, 7.17], [6.73, 10.12, 6.75], [7.65, 9.83, 1.12], [6.81, 7.62, 9.67], [2.13, 3.23, 4.95], [3.79, 8.12, 8.45]]}}, "density": {"method": "The volume that VASP's r²SCAN+rVV10 gave after the learned potential's quench.", "known_error": "It was 4% from the measured density (root mean square) in 45 oxide glasses and dense films.", "g_per_cm3": 8.14}, "thermal_conductivity": {"method": "Calculated by the harmonic theory of Allen and Feldman, in r²SCAN+rVV10 without spin, by our plane-wave PAW DFT code. That relaxed the cell's atoms again at its volume, to 0.003 eV/Å, and found its force constants by perturbation theory, at 500 eV and Γ. They were interpolated to 4×4×4 wavevectors, with the long-ranged forces of the Born charges. A mode's diffusivity sums its couplings to the others by the heat flux, and we gave that sum's delta function a Gaussian's standard deviation of 1.1 meV, which is four spacings of the lower half of the modes. The modes have Bose–Einstein statistics, and the structure is frozen at every temperature. Anharmonicity, the long free paths of sound waves, any electrons' heat and a film's interfaces are left out.", "known_error": "It usually reads low, and it failed its check on films. For about 55 bulk oxide glasses at room temperature, it gave a median 0.8 of the measured value, and 0.65 to 1.1 for eight in ten. About a quarter of those were measured as diffusivities, which we multiplied by our own heat capacities. For 19 oxide and nitride films the median was 0.8 too, but that range was 0.5 to 1.6, and it predicted the changes between one laboratory's films no better than assuming none. In–Zn and In–Ga–Zn oxides read 0.45 to 0.75, and no oxide of Hf or Zr could be checked. Other temperatures are nearly unchecked, and the cold values can be much lower still, as Si₃N₄'s was at 100 K.", "cautions": ["Some of these results are doubtful; see the notes after them."], "at_300_k_w_per_m_k": 0.809, "along_x_y_and_z_at_300_k_w_per_m_k": [0.83, 0.808, 0.79], "by_temperature_w_per_m_k": {"100 K": 0.424, "150 K": 0.571, "200 K": 0.678, "250 K": 0.755, "300 K": 0.809, "400 K": 0.876, "500 K": 0.913, "600 K": 0.935}, "notes_on_the_results": {"cautions": ["In this cell, the Bragg reflections are near or over our limit for a glass, so there may be some crystalline order.", "In this cell, some interpolated modes away from Γ are imaginary, and are left out."]}}, "dielectric_response": {"method": "Perturbation theory in r²SCAN+rVV10 by our DFT code, on a shifted 2×2×2 mesh, with the ions' part from the harmonic modes at Γ. One soft mode can dominate that part in a cell.", "known_error": "These weren't themselves checked against measurements. In 356 oxide cells both constants were a median 2% above those of a method in VASP, whose static constant erred by about 25% against measured oxides. That one was 1.6 to 1.8 times too high for five of nine films with much La or Zr, and only 0.4 to 0.6 of the four highest measured constants, those of Nb₂O₅, SrTa₂O₆, LaLuO₃ and a bismuth borate.", "electronic_dielectric_constant": 5.02, "static_dielectric_constant": 32.7, "mean_born_charges_e": {"Hf": 4.71, "N": -3.2, "O": -2.58, "Y": 3.87}}, "notes_on_the_results": {"remarks": ["2 of the 6 melts showed Bragg peaks at first, and ended amorphous only when cooled again, faster."]}, "run_times": ["r²SCAN+rVV10 relaxation, perturbation theory with a field and Allen–Feldman sums in our DFT code (99 atoms): 879 s on 16 vCPUs (AMD EPYC)."]}